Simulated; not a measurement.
{"formula": "In2Te3", "space_group": "Imm2", "property": "the electronic and static permittivities, Born charges and optical vibrations at Γ", "method": {"name": "the dielectric response, starting from the crystal as relaxed in r²SCANh", "program": "our DFT code", "as_run": ["Our DFT code calculated the response to a field and the vibrations at Γ by perturbation theory in r²SCANh, for the relaxed crystal. The force constants come from a coarser k-mesh than usual, and are corrected by the change that r²SCAN shows between the two."], "in_general": "Perturbation theory gives the electronic permittivity and, except in most magnets, the Born charges. Where it can't take the ground state's functional, another stands in. Harmonic vibrations give the ions' part. Against measurements, r²SCAN's electronic permittivity was typically 5% off (HSE06's 2%), at worst 31% high or 66% low, and the top frequency 3%. Across 120 crystals, r²SCAN's static permittivity was typically 4% off below 20, and 21% above. Our DFT code gives the electrons' response and force constants. A repeat uses VASP. Our own scripts take slopes where runs give only forces or Berry phases, impose symmetry and sum rules, find the modes, and apply Gonze and Lee's formulas.", "caveats": ["The real crystal is zinc blende with a third of its In sites empty, at random or in a large superstructure. This is a small ordered model of it, in Imm2."]}, "notes": ["Our DFT code calculated the response to a field and the vibrations at Γ by perturbation theory in r²SCANh, for the relaxed crystal. The force constants come from a coarser k-mesh than usual, and are corrected by the change that r²SCAN shows between the two."], "caution": "Some of these results are doubtful; see the notes after them.", "structure": {"cell": {"a": 4.408, "b": 13.309, "c": 6.329}, "sites": [["In", "4d", 0, 0.16, 0], ["Te", "2a", 0, 0, 0.2696], ["Te", "4d", 0, 0.3463, 0.2147]], "relaxed_in": "r²SCANh", "starting_structure": "a calculated one from the Materials Project"}, "values": {"electronic_permittivity": null, "static_permittivity": null, "refractive_index": null, "birefringence": null, "lowest_optical_vibration_at_Γ_in_cm⁻¹": null, "highest_vibration_at_Γ_without_the_longitudinal_shift_in_cm⁻¹": null, "highest_vibration_at_Γ_with_the_longitudinal_shift_in_cm⁻¹": null}, "notes_on_the_results": {"notes": ["This tool's values are printed only as calculated, and are too unsure to count as results. The response to a field didn't converge with the k-points of our usual mesh, and no finer one was run.", "Electronic permittivity ε∞, with the ions held: 7.55 along a, 7.77 along b and 7.47 along c, with a mean of 7.60. Well below the gap and above the vibrations, the mean gives a refractive index of 2.756, and the birefringence is 0.055.", "Born charges in e, as means over directions: In +2.79, Te1 −1.62 (principal values −2.56, −1.54 and −0.75), Te2 −1.98 (principal values −2.55, −2.49 and −0.89). For a shift and a field along c they are +2.59, −1.54 and −1.82.", "Static permittivity, with the ions free and the cell held: 13.9 along a, 10.1 along b and 9.88 along c, with a mean of 11.3. Of the 3.69 that the ions add to the mean, 1.14 comes from the vibration at 138 cm⁻¹ (kinetic energy 51% In and 49% Te), 0.99 from that at 27 cm⁻¹ (89% Te and 11% In) and 0.56 from that at 161 cm⁻¹ (53% Te and 47% In). The polar vibrations' mean frequency, weighted by what each adds and taken over inverse squares, is 50 cm⁻¹.", "Optical vibrations at Γ, without the longitudinal shift, in cm⁻¹: 27*, 48, 65*, 74*, 97*, 133*, 138*, 140, 160*, 161*, 184*, 187*. Those marked * are infrared-active. The lowest one's kinetic energy is 89% Te and 11% In, and the highest one's 62% In and 38% Te. With the field that a long polar wave brings, the highest frequency in any direction is 201 cm⁻¹, and that vibration's kinetic energy is 56% In and 44% Te."], "on_the_method": {"caveats": ["This tool's values are printed only as calculated, and are too unsure to count as results."]}}, "run_times": {"this_calculation": ["Our DFT code, r²SCANh DFPT Γ-point phonons with their ground state (5 atoms, 72 k-points): 5.2 min on 32 vCPUs (AMD EPYC).", "Our DFT code, r²SCAN DFPT Γ-point phonons with their ground state, 2 runs (5 atoms): 78 s (72 k-points) and 2.4 min (192 k-points) on 16 vCPUs.", "Our DFT code, r²SCANh single point (5 atoms, 48 k-points): 26 s on 16 vCPUs (AMD EPYC).", "Our DFT code, r²SCANh DFPT permittivity and Born charges with their ground state (5 atoms, 48 k-points): 5.0 min on 16 vCPUs (AMD EPYC).", "Our DFT code, r²SCAN DFPT permittivity and Born charges with their ground state (5 atoms, 48 k-points): 2.3 min on 4 vCPUs (Intel Xeon).", "Our DFT code, r²SCAN DFPT permittivity and Born charges with their ground state (5 atoms, 192 k-points, 2,288-point k-mesh for the field's response in a reduced basis, 4,576-point k-mesh for the sum of the electric susceptibility): 17 min on 16 vCPUs (Intel Xeon).", "Together these used 9.9 vCPU-hours."]}}